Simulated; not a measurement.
{"formula": "MgPd7Au4", "space_group": "P-1", "property": "plasma frequency and Fermi velocity", "method": {"name": "r²SCAN", "program": "The DFT code and BoltzTraP2 26.3.1", "known_error": "In our tests on 28 metals, its plasma frequencies missed the measured ones by 13% in the median and were mostly too high, most of all in the magnets Fe and FeSn, at 1.7 and 2.6 times the measured."}, "notes": ["The sums over the Fermi surface are at 300 K, without spin–orbit coupling. The plasma frequency is Drude's, unscreened. All electrons are taken to have one mean free path λ, which isn't calculated. Correlations that make electrons heavier are left out."], "caution": "Some of these results are doubtful; see the notes after them.", "structure": {"cell": {"a": 4.886, "b": 5.631, "c": 7.471, "alpha": 78.52, "beta": 71.14, "gamma": 89.81}, "sites": [["Mg", "1a", 0, 0, 0], ["Pd", "1c", 0, 0.5, 0], ["Pd", "2i", 0.1689, 0.9183, 0.3284], ["Pd", "2i", 0.33, 0.3293, 0.6714], ["Pd", "2i", 0.4995, 0.2478, 0.9996], ["Au", "2i", 0.1696, 0.4203, 0.3304], ["Au", "2i", 0.3306, 0.8335, 0.6697]], "relaxed_in": "r²SCAN", "starting_structure": "a calculated one from the Alexandria database"}, "values": {"plasma_frequency_eV": 4.16, "rms_fermi_velocity_1e5_m_per_s": 4.64, "resistivity_times_mean_free_path_1e-16_ohm_m2": 15.9, "lowest_plasma_frequency_eV": 3.59, "highest_plasma_frequency_eV": 4.81, "resistivity_times_mean_free_path_along_best_axis_1e-16_ohm_m2": 13.0, "resistivity_times_mean_free_path_along_worst_axis_1e-16_ohm_m2": 19.8}, "ground_state": {"method": "r²SCAN", "program": "dft", "energy_above_hull_meV_per_atom": 6, "magnetic_order": "none"}, "notes_on_the_results": {"notes": ["The plasma frequency is 4.81 eV at 14° from [11−1], 3.98 at 15° from [1−1−1] and 3.59 at 18° from [101], with a root mean square of 4.16. On their own k-mesh, these sums have 0.49 states per eV and atom at the Fermi level.", "The resistivity times λ is 13.0 × 10⁻¹⁶ Ω m² at 11° from [11−1], 16.3 at 13° from [1−1−1] and 19.8 at 22° from [101], with a harmonic mean of 15.9.", "A check of the slopes at some points suggests that the interpolation makes the plasma frequency about 5% too low."]}, "run_times": {"this_property": ["r²SCAN single point with band energies, 32 runs (12 atoms, 240 k-points): from 27 s (bands at 767 k-points) to 71 s (bands at 766 k-points) on 16 vCPUs, summing to 25 min.", "BoltzTraP2, band interpolation and Boltzmann transport, 3 runs (12 atoms): from 7 s (11 bands, 196 irreducible k-points) to 16 s (12 bands, 1,410 irreducible k-points) on 4 vCPUs (AMD EPYC), summing to 34 s.", "BoltzTraP2, band interpolation and Boltzmann transport, 2 runs (12 atoms, 12 bands): 49 s (4,578 irreducible k-points) and 9.4 min (13,796 irreducible k-points) on 32 vCPUs.", "Together these used 12 vCPU-hours."]}}